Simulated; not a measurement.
{"formula": "Pb2CuPuO8", "space_group": "C2/m", "property": "orbital make-up of the electronic states", "method": {"name": "r²SCAN+U (U = 3 eV on Cu), with Löwdin's projections of the states", "program": "our DFT code", "known_error": "In our tests on eleven compounds of Cr to Ni, VASP's U, which acts on other orbitals than our DFT code's, gave the d states 1 to 9 points more of the valence edge, in one made the lowest empty state another band's, and moved the d states' centre up by up to 0.4 eV and the anion's p down by up to 0.6 in the five where those were compared, while another choice of orbitals often changes a share by 10 to 60% of itself."}, "notes": ["Our DFT code projects the states on free atoms' orbitals, made orthogonal by Löwdin's method, and our own script averages over energy, so counts and shares are approximate.", "A shell's centre is the mean energy of the middle 80% of its filled states, over all its element's atoms, and its marks are the means around their 10% and 90% points. Its count includes its share of the bonds, so a formally empty shell has one too.", "What a shell has below the lowest energy that is counted, as in the 2s bands of N, O and F, is left out, so its count can be short.", "Energies are from the valence-band top, and states are counted down to −12 eV, or −17 for Pb 6s. A shell may have gaps between its marks, so its centre is a mean and needn't be a level. Weight in a distant band can pull a mark far out, and the centre too.", "The U lowers the filled states of the shell that it acts on and raises the empty ones, so these figures depend on its size.", "In reality the 5f states of Pu are much changed by spin–orbit coupling and by correlation, which are left out, so their figures are only a rough guide.", "The shares of the highest filled and the lowest empty state are means over any states that are degenerate with them. Those within 0.3 eV can differ, since a flatter band nearby can outweigh that state.", "The rest of the states lies in shells that aren't named, such as most elements' outer s, or in no orbital, as between the atoms. Most metals' empty p shells aren't projected on, so their neighbours' counts and shares take in part of that weight.", "The d shell of Pu is wide enough to take in part of the neighbours' states, so its weight in the filled states can be too high.", "These states are calculated without spin–orbit coupling, which would split Pb 6p.", "The remaining notes are on the crystal's structure and ground state.", "A partly filled 5f shell has several states in r²SCAN, and a calculation can end in one that is up to 0.1 eV per atom above the lowest, with another gap and another ranking of the magnetic orders.", "r²SCAN puts the filled 5f levels of plutonium too high and the empty ones too low, so the real gap may be much wider than r²SCAN's, as it was by 1.5 to 2 eV in our tests of three dioxides.", "r²SCAN+U can choose the wrong magnetic order, or give one to a crystal that really has none.", "Where Cu is beyond divalent, the gap and the moments can be false: r²SCAN with a U gave both to LaCuO₃, whose films are paramagnetic metals (Wang et al., arXiv:2504.07369, 2025)."], "caution": "The crystal's structure or ground state is in some doubt; see the notes after the results.", "structure": {"cell": {"a": 7.356, "b": 7.011, "c": 6.502, "beta": 96.38}, "sites": [["Pb", "4i", 0.4581, 0, 0.2374], ["Cu", "2a", 0, 0, 0], ["Pu", "2c", 0, 0, 0.5], ["O", "4g", 0, 0.296, 0], ["O", "4h", 0, 0.3102, 0.5], ["O", "4i", 0.1688, 0, 0.2424], ["O", "4i", 0.1992, 0, 0.6955]], "relaxed_in": "r²SCAN+U (U = 3 eV on Cu)", "starting_structure": "a calculated one from the Alexandria database"}, "values": {"filled_shells": {"Pb 6s": {"electrons_per_atom": 1.0, "centre_eV": -7.47, "lower_mark_eV": -8.7, "upper_mark_eV": -4.8}, "Pb 6p": {"electrons_per_atom": 0.8, "centre_eV": -3.88, "lower_mark_eV": -5.3, "upper_mark_eV": -1.9}, "Cu 3d": {"electrons_per_atom": 9.2, "centre_eV": -3.56, "lower_mark_eV": -5.2, "upper_mark_eV": -1.6}, "Pu 6d": {"electrons_per_atom": 1.6, "centre_eV": -3.96, "lower_mark_eV": -5.7, "upper_mark_eV": -2.2}, "Pu 5f": {"electrons_per_atom": 4.8, "centre_eV": -1.85, "lower_mark_eV": -3.9, "upper_mark_eV": -0.3}, "O 2p": {"electrons_per_atom": 4.7, "centre_eV": -2.79, "lower_mark_eV": -5.3, "upper_mark_eV": -1.1}}, "shares_within_0.3_eV_of_the_valence_band_top_percent": {"Pu 5f": 67, "O 2p": 25, "Cu 3d": 2, "Pb 6s": 1, "Pb 6p": 1, "the rest": 3}, "shares_within_0.3_eV_of_the_conduction_band_bottom_percent": {"O 2p": 28, "Pu 5f": 26, "Pb 6s": 20, "Cu 3d": 11, "Pu 6d": 1, "Pb 6p": 1, "the rest": 13}, "shares_of_the_highest_filled_state_percent": {"Pu 5f": 65, "O 2p": 30, "Cu 3d": 2, "Pb 6p": 1, "the rest": 3}, "shares_of_the_lowest_empty_state_percent": {"O 2p": 32, "Pb 6s": 24, "Pu 5f": 13, "Cu 3d": 11, "Pu 6d": 1, "Pb 6p": 1, "the rest": 18}}, "ground_state": {"method": "r²SCAN+U", "program": "our DFT code", "energy_above_hull_meV_per_atom": 48, "magnetic_order": "antiferromagnetic"}, "notes_on_the_results": {"notes": ["The remaining notes are on the crystal's structure and ground state.", "The ground state's moments on plutonium are the spins alone, without the orbital moments that spin–orbit coupling brings. The real moments on plutonium, and their order, may be quite different, or they may vanish.", "The electrons with a U may settle in several states, and this is the lowest that a search found in this cell."]}, "run_times": {"this_property": ["Our DFT code, r²SCAN+U single point with density of states (24 atoms, 90 k-points, 594-point k-mesh for the density of states, spin-polarised): 5.8 min on 16 vCPUs (Intel Xeon)."]}}